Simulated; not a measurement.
{"formula": "MgCdMnCl6", "space_group": "P4_2nm", "property": "magnetic ordering temperature, exchange couplings and magnons", "method": {"name": "r²SCAN+U (U = 1.7 eV on Mn) fit to collinear orders' energies, with a classical Monte Carlo", "program": "The DFT code and UppASD 6.0.2", "known_error": "On oxides and fluorides with a U it was mostly too low, and came within a quarter of the measured ordering temperature for 7 of 9 in our first test but only 1 of 11 in a second, where it gave 0.1 to 2 times the measured one, and it was far too high for a ferromagnetic iodide."}, "notes": ["These values belong to the calculated collinear order, which may well not be the real one, and another order would have others.", "The couplings are from the energies of collinear orders, with the relaxed crystal held. 12 runs were made, in cells of up to 36 atoms. The k-meshes have 12 to 32 points.", "The Curie–Weiss temperature is much rougher than an ordering temperature, and can have the wrong sign where couplings compete.", "A coupling's neighbours are the number of such pairs that an atom of its first site has, on average.", "With the same couplings, quantum spins S would have mean-field and Curie–Weiss temperatures (S + 1)/S times as large as these classical ones.", "With a U the couplings and magnons may still be too strong. Classical spins order too low, which can hide that in the temperature.", "The remaining notes are on the crystal's structure and ground state.", "In our tests on five chlorides and bromides, the gap in r²SCAN with a U was up to 1.5 eV too narrow.", "r²SCAN+U can choose the wrong magnetic order, or give one to a crystal that really has none."], "caution": "Some of these results are doubtful; see the notes after them.", "structure": {"cell": {"a": 6.07, "c": 11.439}, "sites": [["Mg", "2a", 0, 0, 0], ["Cd", "2a", 0, 0, 0.3331], ["Mn", "2a", 0, 0, 0.6662], ["Cl", "4c", 0.1904, 0.1904, 0.8351], ["Cl", "4c", 0.1987, 0.1987, 0.1598], ["Cl", "4c", 0.202, 0.202, 0.5045]], "relaxed_in": "r²SCAN+U (U = 1.7 eV on Mn)", "starting_structure": "a calculated one from the Alexandria database"}, "values": {"neel_temperature_K": null, "mean_field_temperature_K": null, "curie_weiss_temperature_K": -5.2, "model_keeps_the_order": null, "magnon_bandwidth_meV": null, "mean_spins_with_what_they_induce_μB": {"Mn": 5.0}, "chief_couplings": [{"pair": "Mn–Mn", "distance_Å": 6.07, "neighbours": 4, "spins": "half opposed", "J_meV": -0.06}, {"pair": "Mn–Mn", "distance_Å": 7.15, "neighbours": 8, "spins": "half opposed", "J_meV": -0.04}, {"pair": "Mn–Mn", "distance_Å": 8.58, "neighbours": 2, "spins": "opposed", "J_meV": -0.39}]}, "ground_state": {"method": "r²SCAN+U", "program": "dft", "energy_above_hull_meV_per_atom": 26, "magnetic_order": "antiferromagnetic"}, "notes_on_the_results": {"notes": ["They are fitted to E = −Σ J e·e over pairs of unit vectors, so a positive J favours parallel spins. There are 4 couplings, out to 8.6 Å, which take in those of longer bonds. The fit has no separate term for one bond within that reach, at 8.58 Å, so its coupling is either missing or taken in by others. The fit misses the energies by 0.01 meV per spin, where those energies span 1.1 meV per spin.", "All of one atom's couplings add up to: Mn +0.78 meV. In such a sum each counts as positive where it favours this order. In the model, parallel spins lie 1.1 meV per spin above this order, with the structure held.", "Cooled in UppASD, the model ends in a spiral or canted state, 0.01 meV per spin below this order. That gain is 2.1% of the cooled state's energy. In that state the Mn–Mn pairs at 7.15 Å that are parallel in this order have a mean cosine of −0.10, and the Mn–Mn pairs at 7.15 Å that are opposed in this order have a mean cosine of −0.10. The gain is under twice what the fit misses its own energies by, so it doesn't show which state is really lower.", "In a classical Monte Carlo (UppASD) the cooled state orders at 0.35 K, against 3.1 K in mean field. Since that state isn't the collinear order that was calculated, neither of its temperatures is given as a value. In one direction its order has next to no stiffness, since its layers or chains are hardly coupled or since couplings cancel, and a lone layer or chain of such spins never quite orders. So the Monte Carlo's figure is only an estimate: the temperature at which the order spreads across the finite sample that was simulated, or across one of its layers. Whether and where the real crystal orders would depend on its anisotropy and on quantum fluctuations, which are left out."]}, "run_times": {"this_property": ["r²SCAN+U single point, 6 runs (36 atoms, spin-polarised): from 21 s (12 k-points) to 59 s (18 k-points) on 16 vCPUs (Intel Xeon), summing to 3.8 min.", "r²SCAN+U single point, 6 runs (spin-polarised): from 41 s (18 atoms, 32 k-points) to 81 s (36 atoms, 16 k-points) on 4 vCPUs (Intel Xeon), summing to 6.2 min.", "UppASD, classical Heisenberg Monte Carlo temperature scan with the model's ground state (4 spins and 28 couplings per cell, supercells of some thousands of spins): 57 s on 16 vCPUs (AMD EPYC).", "Together these used 1.7 vCPU-hours."]}}